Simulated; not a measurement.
{"material": "amorphous Ge₂₀As₁₉Te₆₁", "family": "infrared chalcogenide glasses", "design": {"base": "Te", "second": "As", "second_percent": 19, "third": "Ge", "third_percent": 20, "fourth": null, "fourth_percent": 0}, "nominal_atomic_percent": {"As": 19.0, "Ge": 20.0, "Te": 61.0}, "method": "One cell of this glass, which learned potentials quenched from the melt and DFT then relaxed. One cell's values scatter about the glass's. The melts were cooled under a load, which was chosen to bring six trial glasses near their measured densities. So fast a quench leaves more disorder than a real glass has, and the composition may really crystallise or unmix. VASP then calculated the cells in r²SCAN+rVV10 at one k-point, without spin. A cell counts as relaxed if no force is over 0.15 eV/Å. A learned potential proposes how the ions follow a strain or a field, and directions in which it slides are pinned. That can leave one cell's modulus a fifth too high. The moduli are Voigt's averages, an upper bound. Neighbours are counted within 0.4 Å of the sum of their covalent radii but not across four-membered rings, and their means are over the atoms. The mean bond length averages each kind of bond's median. The formation energy is from the elements' crystals and molecules, whose runs had their own cutoff and k-meshes, with no correction. The electrons' responses are plain r²SCAN's. The spectrum is of independent electrons on a finer mesh, with the empty bands raised by HSE06's shift. Tauc's line is fitted where α is 100,000 to 400,000 per cm. The index is at 1550 nm, from that spectrum alone. The index leaves out the defects' absorption, below the Tauc gap or under 0.25 eV in r²SCAN. A nearly gapless cell's index can be a fifth from the others'.", "check_against_measurements": {"summary": "Against measurements on chalcogenide films and glasses, this method's mean error, and its root-mean-square error in a change, were: density 3% low and 4% (32 cases, and 1 with no value); Young's modulus 14% low and 20% (32 cases); index 7% high and 11% (18 cases); dielectric constant κ 4% high and 24% (8 cases, and 2 with no value); Tauc gap 22% low and 29% (27 cases). Over amorphous materials of all sorts, they were 1% high and 2% for 50 bond lengths, and 1% high and 13% for 53 coordination numbers. Between like materials the Tauc gap did no better than predicting no change. There were too few cases to judge dielectric constant κ. No formation energy or thermal conductivity was compared.", "properties": {"density": {"bar": "met", "least_change_taken_as_resolved": "10%"}, "Young's modulus": {"bar": "missed, with an error in a change of 20%, against a bar of 13% and 44% for predicting no change", "least_change_taken_as_resolved": "22%"}, "refractive index": {"bar": "missed, with an error in a change of 11%, against a bar of 3.5% and 22% for predicting no change", "least_change_taken_as_resolved": "13%"}, "mean bond length": {"bar": "missed, with an error in a change of 2.7% among films, against a bar of 2% and 22% for predicting no change", "least_change_taken_as_resolved": "4%"}, "mean coordination number": {"bar": "missed, with an error in a change of 13% (15% among films), against a bar of 10% and 69% for predicting no change", "least_change_taken_as_resolved": "17%"}}, "failed": {"Tauc gap, between like materials": "an error in a change of 29%, against a bar of 9% and 24% for predicting no change"}}, "atoms_in_the_cell": {"As": 18, "Ge": 20, "Te": 60}, "density_g_per_cm3": 5.424, "youngs_modulus_gpa": 22.734, "mean_coordination": 2.694, "mean_bond_length_angstrom": 2.673, "formation_energy_ev_per_atom": 0.08, "refractive_index": 4.658, "tauc_gap_ev": 0.535, "bulk_modulus_gpa": 19.355, "shear_modulus_gpa": 8.716, "electronic_dielectric_constant": 17.697, "hse06_gap_between_levels_at_gamma_ev": 0.84, "failures": [], "structure_from_the_learned_potential": {"cubic_cell_side_angstrom": 14.638, "positions_angstrom": {"As": [[14.397, 2.453, 12.225], [12.317, 0.507, 6.044], [0.788, 1.641, 1.179], [6.902, 1.41, 3.68], [10.037, 14.27, 6.218], [8.599, 4.752, 4.073], [9.311, 4.221, 10.952], [1.54, 8.675, 13.899], [10.189, 12.055, 7.234], [10.759, 8.424, 6.219], [4.974, 2.726, 4.451], [8.644, 3.569, 13.216], [1.73, 3.213, 2.829], [11.993, 13.211, 0.611], [11.454, 0.889, 11.732], [0.017, 7.063, 12.748], [11.099, 2.741, 10.142], [1.917, 3.525, 6.478]], "Ge": [[0.357, 6.933, 3.062], [6.997, 9.042, 8.496], [13.995, 10.694, 7.094], [9.354, 7.511, 13.114], [11.403, 2.787, 5.64], [11.075, 10.704, 5.348], [12.766, 8.668, 12.608], [1.33, 9.892, 11.76], [5.64, 8.764, 12.73], [5.247, 12.734, 14.023], [4.221, 14.423, 6.319], [13.932, 6.354, 5.414], [8.279, 13.834, 13.08], [3.947, 8.136, 3.725], [6.643, 9.76, 6.129], [5.916, 5.835, 9.768], [5.593, 0.051, 2.139], [6.135, 4.892, 4.445], [2.781, 0.655, 9.665], [2.743, 8.66, 7.686]], "Te": [[2.905, 3.32, 9.931], [7.287, 13.003, 1.12], [9.411, 11.151, 3.381], [9.828, 13.765, 10.574], [13.645, 11.04, 11.988], [4.081, 10.063, 5.732], [7.488, 8.911, 0.323], [13.472, 2.889, 14.634], [1.614, 9.191, 2.969], [8.879, 3.194, 6.208], [10.983, 7.678, 11.001], [0.864, 7.809, 10.248], [13.371, 6.658, 0.939], [8.155, 3.032, 2.087], [10.607, 13.685, 2.834], [13.173, 0.337, 8.519], [8.872, 0.647, 8.368], [14.49, 3.554, 4.673], [12.337, 4.669, 7.248], [1.673, 5.341, 1.338], [3.642, 7.149, 13.552], [7.798, 8.383, 4.317], [7.351, 12.247, 5.739], [3.859, 13.623, 3.829], [13.593, 11.153, 1.215], [5.27, 6.07, 6.62], [1.608, 11.096, 8.205], [14.213, 0.169, 2.943], [7.563, 6.176, 1.227], [6.695, 11.738, 11.935], [3.717, 10.923, 0.51], [10.267, 5.313, 14.387], [12.472, 12.238, 8.664], [4.957, 5.779, 2.267], [8.527, 10.407, 10.034], [13.496, 11.171, 4.592], [5.87, 1.927, 12.284], [5.317, 12.564, 7.826], [11.529, 8.766, 0.325], [6.929, 6.414, 12.195], [2.013, 3.776, 12.515], [1.289, 14.062, 11.465], [5.29, 14.597, 10.137], [4.656, 8.866, 9.656], [3.074, 11.858, 11.344], [2.657, 5.902, 5.57], [10.095, 1.476, 13.904], [11.811, 3.084, 3.117], [12.829, 8.476, 7.896], [10.307, 11.992, 13.574], [1.819, 0.16, 7.25], [5.455, 1.996, 6.919], [11.628, 7.068, 4.151], [7.097, 3.243, 9.939], [0.186, 3.908, 8.472], [1.158, 12.803, 1.834], [4.184, 0.571, 14.609], [12.787, 4.408, 11.366], [5.607, 9.915, 2.414], [8.037, 6.654, 8.257]]}}, "structure_relaxed_by_dft": {"cubic_cell_side_angstrom": 14.739, "positions_angstrom": {"As": [[14.518, 2.321, 12.376], [12.48, 0.8, 6.025], [1.111, 1.292, 1.215], [7.18, 1.451, 3.683], [10.204, 14.588, 6.216], [8.683, 4.91, 3.794], [9.046, 4.336, 10.921], [1.395, 8.695, 14.196], [10.403, 12.413, 7.346], [10.46, 8.687, 6.199], [5.16, 2.706, 4.322], [8.486, 3.698, 13.232], [1.883, 3.03, 2.808], [12.292, 13.11, 0.386], [11.493, 1.165, 11.643], [14.508, 6.911, 13.523], [11.043, 3.068, 10.134], [1.939, 3.369, 6.626]], "Ge": [[0.616, 6.398, 3.853], [7.14, 9.027, 8.415], [14.206, 10.946, 7.382], [9.12, 7.713, 12.918], [11.579, 3.091, 5.486], [11.202, 10.949, 5.461], [12.681, 8.449, 12.832], [1.207, 9.467, 11.844], [5.312, 9.063, 12.885], [5.57, 13.111, 13.752], [4.337, 14.458, 6.463], [13.814, 7.237, 5.951], [8.502, 13.9, 13.1], [4.096, 8.505, 3.404], [6.899, 9.831, 6.026], [5.648, 6.041, 9.862], [5.841, 14.674, 2.269], [6.276, 4.933, 4.471], [2.596, 0.771, 10.092], [2.573, 8.374, 7.962]], "Te": [[2.79, 3.419, 10.259], [7.421, 12.957, 1.044], [9.739, 11.37, 3.301], [9.795, 14.178, 10.47], [13.586, 10.624, 11.774], [4.311, 9.823, 5.658], [7.211, 9.219, 0.337], [13.616, 2.119, 0.099], [1.539, 8.837, 3.22], [9.038, 3.451, 6.006], [11.1, 7.148, 11.036], [1.383, 7.426, 10.269], [13.271, 6.647, 1.125], [8.011, 3.141, 1.892], [11.0, 13.77, 2.616], [13.392, 0.723, 8.522], [8.899, 0.944, 8.279], [0.089, 3.019, 4.705], [12.615, 5.012, 7.138], [1.25, 5.186, 1.469], [3.572, 7.235, 13.884], [8.301, 8.412, 4.429], [7.603, 12.35, 5.738], [3.89, 13.894, 3.896], [13.544, 10.906, 1.17], [5.459, 6.016, 6.704], [1.91, 11.029, 8.228], [0.153, 14.527, 3.102], [7.4, 6.491, 1.19], [7.162, 11.762, 11.652], [3.733, 11.175, 14.238], [9.964, 5.561, 14.449], [12.712, 12.722, 8.807], [4.791, 6.045, 2.559], [8.86, 9.996, 10.15], [13.731, 11.198, 4.835], [5.865, 1.97, 12.383], [5.713, 12.679, 7.812], [11.282, 8.732, 0.318], [6.735, 6.46, 12.273], [1.929, 3.75, 12.866], [0.855, 14.634, 11.838], [4.991, 14.61, 10.773], [4.795, 8.847, 9.595], [2.777, 11.542, 11.52], [2.663, 5.675, 5.539], [10.179, 1.721, 13.85], [11.958, 3.297, 3.001], [12.81, 8.857, 8.11], [10.475, 12.055, 13.511], [1.929, 0.075, 7.597], [5.494, 2.037, 6.82], [11.713, 7.405, 4.302], [6.927, 3.146, 9.948], [0.142, 4.007, 8.534], [1.082, 12.512, 1.415], [4.362, 0.58, 0.184], [12.592, 4.699, 11.561], [5.488, 10.404, 2.279], [7.914, 6.493, 8.235]]}}, "run_times": ["melt and quench on a learned NEP in LAMMPS, and an anneal on PET-MAD-S 1.6, 6 runs (98 to 102 atoms): 970 to 1,020 s each on 4 vCPUs (AMD EPYC).", "r²SCAN+rVV10 relaxation in VASP, 6 runs (98 to 102 atoms): 885 to 1,417 s each on 16 vCPUs (AMD EPYC, Intel Xeon).", "r²SCAN response to a field in VASP, with no result, 3 runs: 61 to 140 s each on 16 vCPUs (AMD EPYC, Intel Xeon).", "r²SCAN+rVV10 elastic constants in VASP, 6 runs (98 to 102 atoms): 889 to 1,583 s each on 16 vCPUs (AMD EPYC, Intel Xeon).", "HSE06 levels in VASP, 4 runs (98 to 102 atoms): 214 to 282 s each on 16 vCPUs (AMD EPYC, Intel Xeon).", "r²SCAN optical spectrum in VASP, 4 runs (98 to 102 atoms): 730 to 879 s each on 16 vCPUs (AMD EPYC, Intel Xeon).", "r²SCAN response to a field in VASP (98 atoms): 3,348 s on 16 vCPUs (AMD EPYC).", "r²SCAN+rVV10 force constants in VASP (98 atoms): 621 s on 16 vCPUs (AMD EPYC)."]}